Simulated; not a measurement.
{"material": "Fm-3m Ag(111) on R-3m SrSn₂As₂(0001)", "family": "joints between two conductors", "design": {"substrate": "SrSn2As2", "film": "Ag", "fit": 1}, "method": "One abrupt interface between two stoichiometric slabs in vacuum, at 0 K, with the film strained to the substrate. Indices are on the axes of each space group's standard setting. Each crystal was relaxed beforehand in r²SCAN+rVV10 in VASP. The learned potential PET-MAD ranked its faces and endings, and with D3 chose the arrangement, and but for magnetic metals and some other magnets set the film's thinning and inner displacements and each slab's far face, which DFT holds as they are. r²SCAN+rVV10 in our DFT code (PAW, 480 eV, dipole correction) relaxed up to 6 Å on each side of the interface, and the same atoms of each slab alone, for up to three pairs of endings. The values are those of the pair with the highest work of separation less the cost of its two cuts, which is the potential's less what the bare slabs gain in DFT.", "check_against_measurements": {"summary": "The works were compared with published values for 30 pairs. The 6 pairs of solid elements, whose values rest on estimated surface energies, were 0.27 J/m² off (root mean square), but the 24 of a metal on a carbide, nitride or boride, mostly measured as liquid drops and then raised by 28% (the median by which the solid metals' calculated surface energies exceed their liquids' measured surface tensions), were 1.3 J/m² too high on average, and their differences hardly beat predicting none (1.15 against 1.26 J/m²). The work functions of 41 faces, nearly all of elements, were 0.31 eV off, and 0.11 eV too low on average. Works between other compounds, and the distance, are unchecked. About a fifth of the library was added after this comparison: most of its magnets, ordered alloys and semimetals, every crystal of over 24 atoms, and those with Pr, Nd or a noble gas.", "properties": {"work of separation": {"bar": "missed, with an error in a change of 1.18 J/m², against a bar of 0.45 and 1.44 for predicting no change", "least_change_taken_as_resolved": "1.45 J/m²"}, "contact potential": {"bar": "missed, with an error in a change of 0.41 eV, against a bar of 0.30 and 0.82 for predicting no change", "least_change_taken_as_resolved": "0.45 eV"}}}, "warnings": ["Nothing tests how far the two crystals would react in time, or whether this interface could be grown. Other faces, endings or oxygen contents can give very different values."], "caution": "Some of these results are doubtful; see the notes after them.", "substrate": {"formula": "SrSn2As2", "space_group": "R-3m", "lattice_lengths_A": [4.23, 4.23, 26.685], "face": "(0001)", "cells_in_the_ending": 1, "outer_planes_before_relaxing": "Sn, As at 1.4 Å", "on_the_relaxed_bare_face": "each element's outermost atom lies at a depth of 0.0 Å for Sn, 1.4 Å for As and 3.4 Å for Sr", "bare_work_function_eV": 3.79}, "film": {"formula": "Ag", "space_group": "Fm-3m", "lattice_lengths_A": [4.083, 4.083, 4.083], "face": "(111)", "cells_in_the_ending": 1, "outer_planes_before_relaxing": "Ag, Ag at 2.4 Å", "note": "The lattice lengths are the unstrained crystal's, and the bare levels the strained film's.", "bare_work_function_eV": 4.6}, "fit": "9 cells of Ag(111) on 4 of SrSn₂As₂(0001), with [01-1] along [1-210], in 62.0 Å² and 85 atoms; the film is strained by −2.3% and −2.3% in the plane and +2.0% along its normal", "values": {"work_of_separation_J_per_m2": 1.01, "shortest_distance_across_A": 2.7, "contact_potential_eV": 0.81}, "standard_errors": {"contact_potential_eV": 0.19}, "definitions": {"work_of_separation_J_per_m2": "The energy to part the interface into two relaxed slabs, with the film still strained.", "shortest_distance_across_A": "The shortest distance between an atom of the substrate and one of the film.", "contact_potential_eV": "The film's work function less the substrate's, on the bare faces that join.", "standard_errors": "Rough allowances for tied endings, a field in a slab, charge in r²SCAN's bands or a semimetal's gap on the k-mesh. They aren't statistical, and leave out the method's own error."}, "search": ["the learned potential PET-MAD, with D3's dispersion, relaxed 32 placings, and has a work of separation of 1.06 J/m² for this one", "SrSn₂As₂ ends, before relaxing and in one cell of its face, in Sn, As at 1.4 Å"], "other_endings": [], "bonding": "shortest distance across 2.70 Å (Ag–Sn, the film's atom first); contacts within 1.17 times their covalent radii and 0.7 Å of both atoms' shortest: Ag–Sn 11.3 per nm² at 2.70–2.99 Å", "structure": {"cell_A": [[8.46, 0.0, 0.0], [-4.23, 7.326, 0.0], [0.0, 0.0, 40.96]], "symbols": "Sn As Sr As Sn Sn As Sr As Sn Sn As Sr As Sn Sn As Sr As Sn Sn As Sr As Sn Sn As Sr As Sn Sn As Sr As Sn Sn As Sr As Sn Ag Ag Ag Ag Ag Ag Ag Ag Ag Ag Ag Ag Ag Ag Ag Ag Ag Ag Ag Ag Ag Ag Ag Ag Ag Ag Ag Ag Ag Ag Ag Ag Ag Ag Ag Ag Ag Ag Ag Ag Ag Ag Ag Ag Ag", "substrate_atoms": 40, "positions_from_the_learned_potential_A": [[-0.0, 2.44, 6.64], [-0.0, 0.0, 8.03], [2.11, 1.22, 9.96], [0.0, 2.44, 11.93], [2.11, 3.66, 13.29], [2.11, 1.22, 15.53], [0.0, 2.44, 16.88], [4.23, 7.31, 18.81], [2.13, 1.21, 20.81], [0.0, 2.45, 22.13], [-2.12, 6.11, 6.64], [-2.12, 3.67, 8.03], [-0.0, 4.89, 9.96], [-2.11, 6.11, 11.93], [-0.0, 7.33, 13.29], [0.0, 4.88, 15.53], [-2.11, 6.11, 16.88], [6.33, 3.66, 18.81], [0.0, 4.9, 20.8], [-2.09, 6.11, 22.2], [4.23, 2.44, 6.64], [4.23, 0.0, 8.03], [6.34, 1.22, 9.96], [4.23, 2.44, 11.93], [6.34, 3.66, 13.29], [6.34, 1.22, 15.53], [4.23, 2.44, 16.88], [4.23, 0.0, 18.79], [6.33, 1.21, 20.81], [4.23, 2.42, 22.2], [2.11, 6.11, 6.64], [2.11, 3.67, 8.03], [4.23, 4.89, 9.96], [2.11, 6.11, 11.93], [4.23, 7.33, 13.29], [4.23, 4.88, 15.53], [2.11, 6.11, 16.88], [2.12, 3.66, 18.81], [4.23, 4.88, 20.88], [2.09, 6.11, 22.21], [5.7, 0.64, 34.32], [0.06, 7.15, 31.91], [1.46, 6.34, 29.51], [5.69, 0.63, 27.11], [0.05, 7.14, 24.64], [-1.35, 3.08, 34.32], [5.7, 2.27, 31.91], [7.1, 1.45, 29.51], [-1.36, 3.08, 27.13], [5.69, 2.27, 24.71], [0.06, 5.52, 34.32], [-1.35, 4.71, 31.91], [0.05, 3.9, 29.51], [0.05, 5.52, 27.09], [-1.36, 4.7, 24.69], [0.06, 0.64, 34.32], [2.88, 7.15, 31.91], [4.28, 6.34, 29.51], [0.06, 0.63, 27.14], [2.88, 7.15, 24.74], [1.47, 3.08, 34.32], [0.06, 2.27, 31.91], [1.46, 1.45, 29.51], [1.47, 3.08, 27.13], [0.05, 2.26, 24.81], [2.88, 5.52, 34.32], [1.47, 4.71, 31.91], [2.87, 3.9, 29.51], [2.88, 5.52, 27.13], [1.46, 4.7, 24.7], [2.88, 0.64, 34.32], [-2.76, 7.15, 31.91], [-1.36, 6.34, 29.51], [2.88, 0.64, 27.11], [-2.77, 7.15, 24.74], [4.29, 3.08, 34.32], [2.88, 2.27, 31.91], [4.28, 1.45, 29.51], [4.29, 3.08, 27.14], [2.87, 2.27, 24.72], [-2.76, 5.52, 34.32], [4.29, 4.71, 31.91], [5.69, 3.9, 29.51], [-2.76, 5.52, 27.13], [4.28, 4.7, 24.72]], "relaxed_positions_A": [[-0.0, 2.44, 6.64], [-0.0, 0.0, 8.03], [2.11, 1.22, 9.96], [0.0, 2.44, 11.93], [2.11, 3.66, 13.29], [2.11, 1.22, 15.53], [0.0, 2.44, 16.88], [4.24, 7.32, 18.84], [2.14, 1.21, 20.8], [0.0, 2.43, 22.14], [-2.12, 6.11, 6.64], [-2.12, 3.67, 8.03], [-0.0, 4.89, 9.96], [-2.11, 6.11, 11.93], [0.0, 7.33, 13.29], [0.0, 4.88, 15.53], [-2.11, 6.11, 16.88], [6.35, 3.66, 18.84], [0.0, 4.89, 20.82], [-2.12, 6.1, 22.23], [4.23, 2.44, 6.64], [4.23, 0.0, 8.03], [6.34, 1.22, 9.96], [4.23, 2.44, 11.93], [6.34, 3.66, 13.29], [6.34, 1.22, 15.53], [4.23, 2.44, 16.88], [4.24, -0.01, 18.82], [6.33, 1.21, 20.81], [4.23, 2.44, 22.23], [2.11, 6.11, 6.64], [2.11, 3.67, 8.03], [4.23, 4.89, 9.96], [2.11, 6.11, 11.93], [4.23, 7.33, 13.29], [4.23, 4.88, 15.53], [2.11, 6.11, 16.88], [2.12, 3.66, 18.83], [4.23, 4.88, 20.85], [2.1, 6.11, 22.24], [5.75, 0.61, 34.36], [0.11, 7.12, 31.95], [1.52, 6.31, 29.56], [5.7, 0.63, 27.17], [0.04, 7.16, 24.76], [-1.3, 3.05, 34.36], [5.75, 2.23, 31.95], [7.16, 1.42, 29.56], [-1.35, 3.08, 27.18], [5.68, 2.28, 24.78], [0.11, 5.49, 34.36], [-1.3, 4.68, 31.95], [0.11, 3.86, 29.56], [0.06, 5.52, 27.17], [-1.38, 4.72, 24.77], [0.11, 0.61, 34.36], [2.93, 7.12, 31.95], [4.34, 6.31, 29.56], [0.06, 0.63, 27.18], [2.86, 7.16, 24.8], [1.52, 3.05, 34.36], [0.11, 2.23, 31.95], [1.52, 1.42, 29.56], [1.48, 3.08, 27.18], [0.04, 2.28, 24.84], [2.93, 5.49, 34.36], [1.52, 4.68, 31.95], [2.93, 3.86, 29.56], [2.89, 5.51, 27.2], [1.45, 4.72, 24.78], [2.93, 0.61, 34.36], [-2.71, 7.12, 31.95], [-1.3, 6.31, 29.56], [2.88, 0.63, 27.17], [-2.79, 7.16, 24.8], [4.34, 3.05, 34.36], [2.93, 2.23, 31.95], [4.34, 1.42, 29.56], [4.29, 3.08, 27.2], [2.86, 2.28, 24.79], [-2.71, 5.49, 34.36], [4.34, 4.68, 31.95], [5.75, 3.86, 29.56], [-2.76, 5.51, 27.2], [4.27, 4.71, 24.78]], "largest_force_eV_per_A": 0.012}, "notes_on_the_results": {"warnings": ["SrSn₂As₂ has few states at its Fermi level, which its faces, strain or doping can therefore move, and it's calculated without spin–orbit coupling. On this k-mesh its slab shows a gap of 0.38 eV, within which that level is unsure, and the standard errors allow half of it."]}, "run_times": ["structure search with the learned potential PET-MAD and D3 (85 atoms): 87 s on 16 vCPUs (AMD EPYC).", "r²SCAN+rVV10 relaxation of a slab in our DFT code, 3 runs (40 to 85 atoms): 27 to 150 s each on 16 vCPUs (AMD EPYC, Intel Xeon).", "r²SCAN+rVV10 single point of a slab in our DFT code (85 atoms): 260 s on 60 vCPUs (AMD EPYC).", "r²SCAN+rVV10 single point of a slab in our DFT code, 2 runs (40 to 45 atoms): 95 to 134 s each on 16 vCPUs (AMD EPYC)."]}